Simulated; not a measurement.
{"fragment": "SiH3SiH2SiH2", "formula": "Si3H7", "covered_by": "Si*, 21 in the cell, or 16.9 a nm²", "face": "tetragonal MoSi₂(112)", "about": "Part of a network of reactions for the thermal atomic layer deposition of MoSi2 on itself. The slab was cut from the crystal at rev-vdW-DF2's lattice (a = 3.215, c = 7.867 Å), and is 8.3 Å thick, with its lowest 57% of atoms held and Si outermost. In rev-vdW-DF2 it had the lowest surface energy of 19 endings of 9 low-index faces that aren't polar, each in its smallest cell, at chemical potentials midway between those of the film's equilibria with its two neighbouring solids. In rev-vdW-DF2's tests of this slab with Cl, CO and an adatom, a finer k-mesh than the energies' moved an energy of adsorption by up to 0.02 eV (1.8%), a wider cell (where the site was the same) by 0.03 eV (2.3%), and more held layers by 0.09 eV (7.4%), where the percentages are of those energies' mean size. Its outer atoms shift off their symmetric places, in patterns that lie within 0.02 eV a cell of one another. The film is taken to be this form of the crystal, though it may grow in another, or be amorphous.", "method": "Plane-wave PAW DFT in our DFT code. rev-vdW-DF2 made the structures and vibrations, from starts that learned potentials proposed, and r²SCAN+rVV10, optB88-vdW and RPBE are single points on those structures. optB88-vdW is close kin to rev-vdW-DF2, so their agreement shows little. RPBE has no dispersion, so it binds large fragments too weakly, to the slab and to each other. A star marks what is adsorbed. Energies are electronic, with no zero-point energy unless they say so. PET-MAD ran with D3 dispersion. The slab is Mo24Si60, with its lowest 48 atoms held, in a cell of 1.24 nm² by 30 Å, with a dipole correction. Its k-mesh is 2×2 shifted for structures and 3×3 for energies, which are extrapolated from a Gaussian smearing of 0.2 eV. Each energy had a search for lower electronic states. rev-vdW-DF2's also tested for a magnet, and the other methods have spin only where it found one. In a bond or a structure the slab's atoms are marked (s) and the layer's (l), and z is from the slab's highest atom under the layer alone. Atoms count as bonded within 1.22 times the sum of their covalent radii plus 0.1 Å, and hollows of different stacking aren't told apart. Wavenumbers are with the slab held still, so by the reduced mass the stretch of a bond to one of its atoms is too low, by up to about half where that atom is much the lighter. The layer is held still too, so the stretch of a heavy atom's bond to one of its light atoms can be several times too low. The layer serves as the surface. Its atoms stay near their places in the lowest arrangement found in which all touch the slab, and none of the slab's moves by over about 1.8 Å. Each energy is taken against that layer alone. Whatever the equation names is added to the whole layer. Whether such a layer would form, or last at a process's temperature, isn't tested here.", "the_layer_alone_in_rev-vdW-DF2": {"copies_by_their_bonds": {"Si to 1 Si": 10, "Si to 1 Mo and 2 Si": 5, "Si to 1 Mo and 3 Si": 2, "no bond to the slab": 2, "Si to 1 Mo and 1 Si": 1, "Si to 1 Mo and 4 Si": 1}, "contacts_of_bonding_length_between_copies": {"Si–Si": 33}, "it_rebuilds_the_face": "It moves atoms of the slab by up to about 1.6 Å."}, "known_errors": ["Against 9 binding energies of H, O and small molecules on Ru, Rh and Ir, derived from measurements, the mean absolute error was 0.33 eV (29% of the mean size) in rev-vdW-DF2, 0.49 (43%) in r²SCAN+rVV10, 0.33 (29%) in optB88-vdW and 0.29 (25%) in RPBE. In rev-vdW-DF2, all of them were too strong. RPBE's error is mostly that of NH₃ and two alkanes, which it binds too weakly or not at all. In rev-vdW-DF2, 7 differences between them of over 0.2 eV (0.61 on average) were 25% off, and 100% had the right sign. So rev-vdW-DF2 missed our pass mark (0.2 eV and 25%, with differences under 50% off and 85% right in sign). Trends between faces are barely tested. No measured case had a halogen, a precursor or a large ligand, or was on Mo or a compound.", "That check is of clean faces. Among spectators only two values were checked, water's binding among O on Ru and CO's barrier to burning among O on Rh (with 0.44 of a layer, against the measured 0.5), and the mean absolute error was 0.18 eV (20% of the mean size) in rev-vdW-DF2, 0.33 (37%) in r²SCAN+rVV10, 0.18 (21%) in optB88-vdW and 0.27 (30%) in RPBE. These are too few for a pass.", "A lower arrangement may exist. A fragment that is no step's reactant has seldom had such a start.", "Of 161 random states and tops on covered faces, a search twice as long from another seed found one lower by over 0.1 eV for 29 (18%), by 1.12 eV at most, and only a higher one for 25. It found one for 1 of the 2 that had none.", "In 14 random cases with no spin in the narrower cells, VASP's r²SCAN+rVV10 gave the saddles' heights over their two ends within 0.008 eV of this program's on average (1.0% of their mean size), and 0.04 eV at worst."], "search": "The learned potential PET-MAD relaxed 112 starts, and then 64 changes to the lowest. Another learned potential relaxed the lowest again, with more starts. DFT relaxed 5 of the proposed structures.", "reaction": "3 SiH4(g) → SiH3SiH2SiH2* + 2.5 H2(g)", "its_energy_eV": {"covered": {"rev-vdW-DF2": -1.07, "r²SCAN+rVV10": -1.14, "optB88-vdW": -1.09, "RPBE": -0.05, "range": "1.09 eV, 130% of their mean size (0.07 eV without RPBE)", "signs": "agree"}, "clean": {"rev-vdW-DF2": -1.02, "r²SCAN+rVV10": -1.05, "optB88-vdW": -1.06, "RPBE": -0.19}}, "rise_from_the_clean_face_eV": {"rev-vdW-DF2": -0.04, "r²SCAN+rVV10": -0.09, "optB88-vdW": -0.04, "RPBE": 0.14, "range": "0.23 eV, of values near zero (0.05 eV without RPBE)", "signs": "differ, but only by RPBE's"}, "in_rev-vdW-DF2": {"bonded": "Si to 1 Si", "bonded_on_the_clean_face": "Si to 1 Si", "bonds_to_the_slab_Å": {"Si1–Si(l)": [2.36]}, "own_bonds_Å": {"Si1–H2": 1.5, "Si1–H3": 1.5, "Si1–Si4": 2.36, "Si4–H5": 1.5, "Si4–H6": 1.5, "Si4–Si7": 2.35, "Si7–H8": 1.49, "Si7–H9": 1.49, "Si7–H10": 1.5}, "bader_charge_e": 0.01, "bader_charges_e": {"Si1": 1.26, "Si4": 1.29, "Si7": 1.95}, "work_function_eV": {"the_layer_alone": 4.61, "with_it": 4.41}, "wavenumbers_cm-1": "38 51 57 78 108 117 135 256 328 358 385 440 473 486 592 634 654 691 834 872 886 899 906 2080 2092 2110 2120 2132 2143 2157", "structure_Å": "Si1 0.00 0.00 3.95; H2 -0.22 1.49 3.87; H3 1.09 -0.23 4.96; Si4 -1.89 -1.13 4.79; H5 -2.14 -0.59 6.17; H6 -3.12 -0.88 3.97; Si7 -1.38 -3.41 4.97; H8 -2.43 -4.16 5.74; H9 -1.24 -4.03 3.62; H10 -0.07 -3.54 5.68; Si(l) 0.92 -0.78 1.92"}, "doubts": ["Some of these results are doubtful; see the notes after them."], "notes_on_the_results": {"doubts": ["SiH3SiH2SiH2* moves distant atoms of the slab or the layer by up to 0.58 Å, so its energy may include a change of the face itself."]}, "run_times": ["a search for a fragment's layers with the learned potential PET-MAD (113 atoms): 2,237 s on 16 vCPUs (AMD EPYC).", "anneals by molecular dynamics, and relaxations with a learned potential, and not DFT (105 atoms): 147 s on one shared H100.", "relaxations with a learned potential, and not DFT, 2 runs (105 to 115 atoms): 1 to 22 s each on one shared H100.", "rev-vdW-DF2 relaxation of a slab in our DFT code, 10 runs (105 to 115 atoms): 83 to 469 s each on 16 vCPUs (AMD EPYC, Intel Xeon).", "rev-vdW-DF2 single point on a slab in our DFT code, with a search for lower electronic states, 6 runs (105 to 115 atoms): 24 to 846 s each on 16 vCPUs (AMD EPYC, Intel Xeon).", "a search for a fragment's poses with the learned potential PET-MAD (115 atoms): 1,007 s on 16 vCPUs (Intel Xeon).", "r²SCAN+rVV10 single point on a slab in our DFT code, with a search for lower electronic states, 3 runs (105 to 115 atoms): 248 to 420 s each on 16 vCPUs (Intel Xeon).", "optB88-vdW single point on a slab in our DFT code, with a search for lower electronic states, 3 runs (105 to 115 atoms): 50 to 106 s each on 16 vCPUs (AMD EPYC, Intel Xeon).", "RPBE single point on a slab in our DFT code, with a search for lower electronic states, 3 runs (105 to 115 atoms): 34 to 73 s each on 16 vCPUs (AMD EPYC, Intel Xeon).", "rev-vdW-DF2 force constants of an adsorbate by finite differences in our DFT code, 2 runs (115 atoms): 446 to 575 s each on 16 vCPUs (AMD EPYC, Intel Xeon)."]}